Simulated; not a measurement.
{"formula": "InGa3N4", "space_group": "Cm", "property": "effective masses", "method": {"name": "r²SCAN without spin–orbit coupling or phonons, as the bare bands' conductivity masses, averaged over each edge's carriers at 300 K", "program": "The DFT code and BoltzTraP2 26.3.1", "known_error": "In our tests against HSE06 with spin–orbit coupling, r²SCAN's mean masses were 8% off for the electrons of 12 semiconductors and 13% off for the holes of nine, which were mostly too light."}, "notes": ["A carrier's mass is the harmonic mean over directions.", "The distance to the next band is the least at one k-point, among the states within 0.1 eV of the edge.", "The remaining notes are on the crystal's structure and ground state.", "The gap in r²SCAN is typically 20 to 30% too narrow, by our tests."], "values": {"electron_mass_mₑ": 0.15, "electron_masses_by_direction_mₑ": {"at 3° from the normal to the bc plane": 0.14, "along b": 0.15, "at 3° from c": 0.15}, "electron_density_of_states_mass_mₑ": 0.14, "effective_density_of_conduction_states_at_300_K_per_cm3": 1.4e+18, "conduction_bottom_at": "Γ", "distance_to_the_next_conduction_band_eV": 2.59, "hole_mass_mₑ": 1.0, "hole_masses_by_direction_mₑ": {"along b": 0.49, "along c": 2.0, "normal to the bc plane": 2.7}, "hole_density_of_states_mass_mₑ": 1.4, "effective_density_of_valence_states_at_300_K_per_cm3": 4.1e+19, "valence_top_at": "Γ", "distance_to_the_next_valence_band_eV": 0.03}, "structure": {"cell": {"a": 12.063, "b": 3.266, "c": 5.681, "beta": 117.8}, "sites": [["In", "2a", 0, 0, 0], ["Ga", "2a", 0.2459, 0, 0.5812], ["Ga", "2a", 0.4981, 0, 0.5038], ["Ga", "2a", 0.7542, 0, 0.0913], ["N", "2a", 0.1994, 0, 0.1997], ["N", "2a", 0.4265, 0, 0.7427], ["N", "2a", 0.6864, 0, 0.6925], ["N", "2a", 0.9374, 0, 0.2919]], "relaxed_in": "r²SCAN", "starting_structure": "an ordered model of a disordered alloy, made by putting other elements into a structure from the Materials Project or the Crystallography Open Database and relaxing it with the learned potential PET-OMat"}, "ground_state": {"method": "r²SCAN", "program": "dft", "energy_above_hull_meV_per_atom": 55, "magnetic_order": "none"}, "run_times": {"this_property": ["r²SCAN single point with band energies, 4 runs (8 atoms, 96 k-points): from 8 s (bands at 1 k-point) to 16 s (bands at 270 k-points) on 4 vCPUs (AMD EPYC), summing to 51 s.", "r²SCAN single point with band energies, 2 runs (8 atoms, 96 k-points, bands at 320 k-points): 6 s each on 16 vCPUs (AMD EPYC).", "BoltzTraP2, band interpolation and Boltzmann transport (8 atoms, 4 bands, 648 irreducible k-points): 9 s on 4 vCPUs (Intel Xeon).", "Together these used 7.2 vCPU-minutes."]}}